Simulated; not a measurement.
{"formula": "AgRhO2", "space_group": "R-3m", "property": "effective masses", "method": {"name": "r²SCAN without spin–orbit coupling or phonons, as the bare bands' conductivity masses, averaged over each edge's carriers at 300 K", "program": "The DFT code and BoltzTraP2 26.3.1", "known_error": "We have no test on the edges of a gap that may lie between d levels, whose masses depend strongly on the functional."}, "notes": ["A carrier's mass is the harmonic mean over directions.", "The distance to the next band is the least at one k-point, among the states within 0.1 eV of the edge.", "Coordinates of k are in the reciprocal axes of the conventional cell.", "The remaining notes are on the crystal's structure and ground state.", "r²SCAN puts Cu's and Ag's filled d levels too high, so such a compound's gap is typically 0.8 to 1.5 eV too narrow, and can close."], "caution": "Some of these results are doubtful; see the notes after them.", "values": {"electron_mass_mₑ": 0.49, "electron_masses_by_direction_mₑ": {"in the ab plane": 0.51, "along c": 0.44}, "electron_density_of_states_mass_mₑ": 1.6, "effective_density_of_conduction_states_at_300_K_per_cm3": 5.3e+19, "conduction_bottom_at": "near k = (0, 0.31, 0.95)", "distance_to_the_next_conduction_band_eV": 2.1, "hole_mass_mₑ": 2.1, "hole_masses_by_direction_mₑ": {"in the ab plane": 1.9, "along c": 2.8}, "hole_density_of_states_mass_mₑ": 8.5, "effective_density_of_valence_states_at_300_K_per_cm3": 6.2e+20, "valence_top_at": "near k = (0.27, 0.37, 1)", "distance_to_the_next_valence_band_eV": 0.22}, "structure": {"cell": {"a": 3.074, "c": 18.687}, "sites": [["Ag", "3a", 0, 0, 0], ["Rh", "3b", 0, 0, 0.5], ["O", "6c", 0, 0, 0.1126]], "relaxed_in": "r²SCAN", "starting_structure": "a calculated one from the Materials Project"}, "ground_state": {"method": "r²SCAN", "program": "dft", "energy_above_hull_meV_per_atom": 0, "magnetic_order": "none"}, "notes_on_the_results": {"notes": ["The gap of these bands, 0.86 eV, is well under HSE06's with spin–orbit coupling, 2.11, but HSE06 can overstate the gaps of such compounds, so either may be the nearer."]}, "run_times": {"this_property": ["r²SCAN single point with band energies, 6 runs (4 atoms, 400 k-points): from 2 s (bands at 2 k-points) to 5 s (bands at 320 k-points) on 4 vCPUs (AMD EPYC), summing to 26 s.", "BoltzTraP2, band interpolation and Boltzmann transport (4 atoms, 3 bands, 623 irreducible k-points): 14 s on 4 vCPUs (AMD EPYC).", "Together these used 2.7 vCPU-minutes."]}}